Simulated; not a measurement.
{"formula": "HgCdO2", "space_group": "R-3m", "property": "Seebeck coefficient against doping and temperature", "of": {"carriers": "electrons"}, "method": {"name": "Boltzmann equation at a constant relaxation time, on r²SCAN's bands with spin–orbit coupling", "program": "The DFT code and BoltzTraP2 26.3.1", "known_error": "In our tests on 18 doped crystals with gaps under 1 eV in r²SCAN, it missed 76 measured coefficients by 24 μV/K in the median, and nine in ten by under 100."}, "notes": ["BoltzTraP2 interpolated the bands from 269 k-points that symmetry leaves distinct, and misses further points near the edges by about 1 meV.", "Each mass is that of one parabolic band with as many electrons and the same conductivity or Seebeck coefficient. Those are of the electrons alone, and count the undoped crystal's own among them.", "The values without an axis are for grains of all orientations side by side.", "While one sign of carrier conducts, the coefficient depends on how the relaxation time changes with energy, and not on its length. The second set of values has scattering in proportion to the density of states, which in doped crystals missed measurements by more, nearly always falling short, and sometimes had the wrong sign.", "The highest power factor is sought among the dopings of 10¹⁷ to 10²¹ per cm³ that give the coefficient the carriers' own sign, and leave the Fermi level within 0.5 eV of the gap.", "Doping only moves the Fermi level in the static crystal's bands, which is crude at 10²¹ per cm³. Phonon drag and polarons are left out, and whether the crystal can be so doped or so heated isn't calculated.", "The remaining notes are on the crystal's structure and ground state.", "The gap of an oxide of Zn, Cd, In or tetravalent Sn in r²SCAN is often half the real one."], "caution": "Some of these results are doubtful; see the notes after them.", "values": {"net_doping_per_cm3": [1e+18, 1e+19, 1e+20, 1e+21], "seebeck_coefficient_microvolt_per_K": {"300 K": [-364, -177, -52, null], "600 K": [-454, -261, -99, null], "900 K": [-426, -312, -137, null]}, "seebeck_coefficient_with_scattering_by_density_of_states_microvolt_per_K": {"300 K": [-314, -136, -30, null], "600 K": [-404, -213, -63, null], "900 K": [-439, -261, -93, null]}, "seebeck_coefficient_by_axis_microvolt_per_K": {"a": {"300 K": [-363, -177, -51, null], "600 K": [-453, -259, -97, null], "900 K": [-420, -310, -134, null]}, "c": {"300 K": [-365, -178, -53, null], "600 K": [-456, -262, -100, null], "900 K": [-431, -314, -140, null]}}, "conductivity_over_relaxation_time_1e18_per_ohm_m_s": {"300 K": [0.078, 0.78, 7.2, null], "600 K": [0.076, 0.75, 7.1, null], "900 K": [0.092, 0.73, 6.9, null]}, "conductivity_over_relaxation_time_by_axis_1e18_per_ohm_m_s": {"a": {"300 K": [0.063, 0.62, 5.7, null], "600 K": [0.06, 0.6, 5.5, null], "900 K": [0.073, 0.57, 5.4, null]}, "c": {"300 K": [0.11, 1.1, 10, null], "600 K": [0.11, 1.1, 10, null], "900 K": [0.13, 1.0, 10, null]}}, "undoped_seebeck_coefficient_microvolt_per_K": {"600 K": -389, "900 K": -242}, "undoped_seebeck_coefficient_with_scattering_by_density_of_states_microvolt_per_K": {"600 K": -772, "900 K": -509}, "undoped_seebeck_coefficient_by_axis_microvolt_per_K": {"a": {"600 K": -374, "900 K": -228}, "c": {"600 K": -406, "900 K": -258}}, "undoped_conductivity_over_relaxation_time_1e18_per_ohm_m_s": {"600 K": 0.0012, "900 K": 0.046}, "undoped_conductivity_over_relaxation_time_by_axis_1e18_per_ohm_m_s": {"a": {"600 K": 0.00097, "900 K": 0.037}, "c": {"600 K": 0.0017, "900 K": 0.065}}, "undoped_carriers_of_each_sign_per_cm3": {"600 K": 1.2e+16, "900 K": 4.9e+17}, "fermi_level_above_the_conduction_band_bottom_eV": {"300 K": [-0.04, 0.03, 0.2, null], "600 K": [-0.14, -0.01, 0.19, null], "900 K": [-0.25, -0.08, 0.17, null]}, "conductivity_mass_in_electron_masses": {"300 K": [0.36, 0.36, 0.39, null], "600 K": [0.37, 0.38, 0.4, null], "900 K": [0.39, 0.39, 0.41, null]}, "seebeck_mass_in_electron_masses": {"300 K": [0.36, 0.37, 0.38, null], "600 K": [0.37, 0.37, 0.38, null], "900 K": [0.38, 0.38, 0.39, null]}, "highest_power_factor_over_relaxation_time_1e10_W_per_m_K2_s": {"300 K": 2.6, "600 K": 7.2, "900 K": 13}, "doping_at_that_power_factor_per_cm3": {"300 K": 2e+19, "600 K": 6e+19, "900 K": 1e+20}, "seebeck_coefficient_at_that_power_factor_microvolt_per_K": {"300 K": -135, "600 K": -132, "900 K": -135}, "gap_of_these_bands_eV": 0.95}, "structure": {"cell": {"a": 3.49, "c": 18.682}, "sites": [["Hg", "3a", 0, 0, 0], ["Cd", "3b", 0, 0, 0.5], ["O", "6c", 0, 0, 0.1057]], "relaxed_in": "r²SCAN", "starting_structure": "a calculated one from the Materials Project"}, "ground_state": {"method": "r²SCAN", "program": "dft", "energy_above_hull_meV_per_atom": 0, "magnetic_order": "none"}, "notes_on_the_results": {"notes": ["The undoped crystal's own electrons and holes change the coefficient by 10 μV/K or more up to 10¹⁸ per cm³ at 900 K, and the second set's often at heavier doping and lower temperature too. Those values hang on the gap, and on giving electrons and holes the same relaxation time. r²SCAN usually makes a gap too narrow. HSE06 gives these bands a gap of 1.96 eV.", "The bands have a gap of 0.95 eV, against a gap of 0.91 eV without spin–orbit coupling.", "Within 0.3 eV of their bottom, the conduction bands have minima at Γ (one valley).", "The undoped values hang on the gap, and the coefficient above all on the assumption that electrons and holes have the same relaxation time. At 600 K they hold only for a perfect crystal, since a real one's defects can outnumber so few carriers. At 600 K the coefficient can be tens of μV/K off, since the sums count no state over 18 kT from the Fermi level. At 300 K the gap is too wide for the sums to give them.", "A null Seebeck coefficient at one doping is where the Fermi level would lie over 0.5 eV beyond the gap, which wasn't calculated."]}, "run_times": {"this_property": ["r²SCAN+SOC single point with band energies, 2 runs (4 atoms, 338 k-points): 13 s (bands at 38 k-points) and 14 s (bands at 66 k-points) on 4 vCPUs (AMD EPYC).", "r²SCAN+SOC single point with band energies (4 atoms, 338 k-points, bands at 197 k-points): 7 s on 16 vCPUs (AMD EPYC).", "BoltzTraP2, band interpolation and Boltzmann transport (4 atoms, 5 bands, 269 irreducible k-points): 6 s on 4 vCPUs (AMD EPYC).", "BoltzTraP2, band interpolation and search for valleys (4 atoms, 5 bands, 269 irreducible k-points): 5 s on 4 vCPUs (AMD EPYC).", "Together these used 4.4 vCPU-minutes."]}}